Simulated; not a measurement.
{"property": "capture of carriers at a defect's level", "host": "α-quartz SiO₂", "formula": "SiO2", "space_group": "P3_221", "defect": "Ge on a site of Si next to S on a site of O", "symbol": "Ge_Si–S_O", "level": "(0/-1)", "series": ["Capture at the levels of Ge_Si–S_O in α-quartz SiO₂", "Capture at the (0/-1) level of Ge_Si in α-quartz SiO₂, alone and with a neighbouring defect", "Capture at the (0/-1) level of S_O in α-quartz SiO₂, alone and with a neighbouring defect"], "method": "Every value is calculated by DFT, and not measured, in our plane-wave PAW DFT code. Each is under its method's name: the screened hybrid HSE06; DD-r²SCAN, which is r²SCAN with a share of 1/ε∞ = 0.417 of unscreened exact exchange; the middle-range hybrid HISS; or plain r²SCAN, whose gap is too narrow. The cell has 144 sites, on r²SCAN's lattice, with one mean-value k-point and smooth cutoffs centred on 510 eV (HSE06 and HISS) and 540 eV (DD-r²SCAN and r²SCAN). Each charge's start came from a search of many sites, shapes and spins in r²SCAN and HSE06, on an earlier build. HSE06 relaxed those starts. To find two states that a downhill path joins, one charge's structure is then given the other charge and relaxed. Each method relaxed both states at those spins, and followed each along the line through the minima, with closed shells kept unpolarised. Lower electronic states were searched for at both minima's structures, and not at the other points. The points take a looser SCF tolerance than the default, which moved a test's energy by under 0.2 meV. Where the carrier leaves its orbital on the defect, the difference of the two curves is extended as a straight line. Levels have Kumagai and Oba's correction (Phys. Rev. B 89, 195205), and count from that method's own band edges. The ions beyond the cell are added, as a second vibration that a point charge displaces, to the relaxation energies, Huang–Rhys factors, light, barriers and cross-sections. Cross-sections follow Alkauskas, Yan and Van de Walle (Phys. Rev. B 90, 075202), on each method's anharmonic curves. All take HSE06's electron–phonon coupling with the bands within 26 meV of the edge, uncorrected for the cell's charge, and a point charge's Sommerfeld factor at HSE06's harmonic mean mass. That analysis is by our own code. There is no spin–orbit coupling, dispersion term, vibrational entropy or narrowing of the gap by vibrations.", "lab_check": {"result": "This kind missed most of the marks that were set before it was compared with measurements. Only its levels passed. The figures are HSE06's, mostly for Si, Ge and GaN, and no gate oxide or silicon nitride was checked.", "levels": "Passed in HSE06 and DD-r²SCAN, and missed in the other two. 55 of 57 were found, and missed by 0.13 eV on average (10% of the gap), and by up to 0.67. DD-r²SCAN's missed by 0.13, HISS's by 0.18 and r²SCAN's by 0.28. Differences within a host missed by 0.14 eV, which is 90% of their mean size, though those over 0.2 eV had the right sign in 93% of pairs. The only three in oxides (Ga₂O₃ and ZnO) were all about 0.4 eV too shallow (34 to 71% of their depth). HSE06's gaps of GaN and AlN are 8% too narrow, and the other hybrids' 5 to 16% too wide. Oxides' gaps may be further off.", "relaxation_energies": "Missed. 20 were too large by 0.17 eV on average (53% of the measured mean), as an offset and not a factor, and the other hybrids' were larger still. In GaN about 0.07 eV of that comes from how the measured ones are defined. Changes within a host were good to 28%, and those over 0.1 eV had the right sign in 96% of pairs. Ten phonon energies were 37% too low, largely as they leave out the ions beyond the cell.", "light": "Missed. All 16 energies were too low, by 0.45 eV on average (17%; DD-r²SCAN's missed by 12% and HISS's by 11%) and by up to 1.3 in ZnO, though changes over 0.2 eV within a host all had the right sign. Ten widths in GaN were within 11% on average, but their order was unreliable.", "cross_sections": "Missed badly. 30 of 44 got a value. The 16 that release under three times their relaxation energy were off by a median factor of 10, and by up to 10⁵. The other 14 were off by a median factor of about 6,000, and by up to 10¹⁰ or more, nearly all too low, as were all 7 at attractive centres.", "barriers": "Missed. The cross-sections' own had a value for only 11, which missed by 0.02 eV on average, or as much as their size. Of the 16 classical barriers on the curves, 8 were under 0.1 eV, and the rest were 0.12 to 2.3 eV. So a high barrier or a small cross-section here doesn't show that the real capture is slow."}, "known_error": "A random sample, of 69 levels of 25 defects, was repeated in HSE06 in a cell about twice as large, at one k-point. In gaps over 2 eV the levels moved by 0.3% of the gap on average, the relaxation energies by 1.5% of their mean and the barriers by 5% of theirs. In narrower gaps those were 1.3%, 7% and 27%, the last mostly in a few cases. Cross-sections typically moved under twofold, but at worst by over 10⁵ (in Ge). By the later, fuller set of those repeats, about one in nine distances between the minima, and one in seven Huang–Rhys factors, moved by 10% or more. Searching 26 crossings in all coordinates changed their barriers by about 20% of their mean, and lowered 5 by over 0.1 eV. In a small cell, VASP's HSE06 repeated 172 sums of the two relaxation energies to 0.3% of their mean in the wider gaps, and to 0.5% in the narrower. In one more it ended in another electronic state, and was 55% higher. A barrier that rests on an extended curve is rough. Searching 61 defects again, with three times the random moves, found a lower state at 7 of their 183 stable charges (4%).", "definitions": "Q is the mass-weighted distance along the straight line from the higher charge's minimum (x = 0) to the lower's (x = 1). A charge's relaxation energy is its energy at the other's structure above its own minimum. Its phonon energy is from the cell's curvature along Q about that minimum, and its Huang–Rhys factor counts the phonons in its relaxation. A barrier on the curves is the least classical energy at which the two states meet, with the carrier at its band's edge. Tunnelling or a crossing off the line can make a real activation energy far lower, and a repulsive centre's field adds to it. Marcus's is (released − λ)²/4λ, for the mean relaxation energy λ, where the two are within twofold. A capture is inverted if it releases more than the final charge's relaxation energy. Light's energies are vertical ones, between the level and that band's edge. They're given where they lie in the gap and both charges keep the carrier on the defect, and don't show that it glows. A width is at half height, for a Gaussian. It takes one vibration along the line for all those in the cell, and so is narrower than they would give wherever soft and stiff ones both take part. A cross-section is for direct capture by many phonons alone, into one final structure, and is the coefficient over √(3kT/m), with the density-of-states mass. It leaves out capture through excited or hydrogen-like states, other vibrations, Auger capture and light, so a real one can be far larger. The carrier is taken to be in its band, though many oxides trap holes by themselves. A host's atom between the sites, with an empty site beside it, has sometimes just swung aside by about 1 Å, with its bonds whole. A small v is a vacancy.", "notes_with_values_in_HSE06_unless_they_name_another_method": ["Some of these results are doubtful; see the notes after them."], "band_gap_eV": {"HSE06": 7.82, "DD-r²SCAN": 10.58, "HISS": 8.97, "r²SCAN": 6.61}, "level_above_valence_band_eV": {"HSE06": 6.84, "DD-r²SCAN": 8.67, "HISS": 7.71, "r²SCAN": 5.83}, "distance_between_the_minima_u½Å": {"HSE06": 5.8, "DD-r²SCAN": 6.31, "HISS": 6.1, "r²SCAN": 5.76}, "longest_move_of_an_atom_Å": {"HSE06": 0.6, "DD-r²SCAN": 0.59, "HISS": 0.59, "r²SCAN": 0.6}, "part_of_each_relaxation_energy_from_ions_beyond_the_cell_eV": 0.33, "states": [{"charge": 0, "net_spin_μB": 0, "structure_in_HSE06": "One Ge lies on a 4-fold site of Si, with 3 O at 1.72 to 1.74 Å and 1 S at 2.14 Å. One S lies 0.65 Å from a 2-fold site of O, with 1 Si at 2.08 Å and 1 Ge at 2.14 Å. Those two atoms are 2.14 Å apart.", "relaxation_energy_eV": {"HSE06": 2.26, "DD-r²SCAN": 2.48, "HISS": 2.43, "r²SCAN": 2.19}, "phonon_energy_meV": {"HSE06": 24, "DD-r²SCAN": 23, "HISS": 24, "r²SCAN": 23}, "Huang_Rhys_factor": {"HSE06": 84.0, "DD-r²SCAN": 94.0, "HISS": 91.0, "r²SCAN": 82.0}}, {"charge": -1, "net_spin_μB": 1, "structure_in_HSE06": "One Ge lies on a 4-fold site of Si, with 3 O at 1.81 to 1.85 Å and 1 S at 2.39 Å. One S lies 0.94 Å from a 2-fold site of O, with 1 Si at 2.04 Å and 1 Ge at 2.39 Å. Those two atoms are 2.39 Å apart.", "relaxation_is_a_rough_one_from_an_extended_curve_in": "HSE06, DD-r²SCAN, HISS and r²SCAN", "relaxation_energy_eV": {"HSE06": 2.31, "DD-r²SCAN": 2.49, "HISS": 2.61, "r²SCAN": 2.13}, "phonon_energy_meV": {"HSE06": 26, "DD-r²SCAN": 26, "HISS": 26, "r²SCAN": 26}, "Huang_Rhys_factor": {"HSE06": 79.0, "DD-r²SCAN": 87.0, "HISS": 91.0, "r²SCAN": 73.0}}], "electron_capture": {"reaction": "Ge_Si–S_O(0) + e⁻ → Ge_Si–S_O(-1)", "centre": "neutral", "energy_released_eV": {"HSE06": 0.99, "DD-r²SCAN": 1.91, "HISS": 1.26, "r²SCAN": 0.78}, "barrier_rests_on_an_extended_curve_in": "HSE06, DD-r²SCAN, HISS and r²SCAN", "barrier_on_the_curves_eV": {"DD-r²SCAN": 0.05}, "Marcus's_barrier_eV": {"HSE06": 0.18, "DD-r²SCAN": 0.03, "HISS": 0.16, "r²SCAN": 0.22}, "absorbed_light_that_frees_the_carrier_eV": {"HSE06": 3.24, "DD-r²SCAN": 4.39, "HISS": 3.69, "r²SCAN": 2.97}, "direct_multiphonon_cross_section_at_300_K_cm²": {"HSE06": 5.1e-17, "DD-r²SCAN": 3.3e-14, "HISS": 1.2e-16, "r²SCAN": 1.2e-17}, "its_range_among_the_hybrids_in_decades": 2.8, "in_HSE06": {"coupling_eV_per_u½Å": 0.059, "coupling_taken_at": "Ge_Si–S_O(-1)", "Sommerfeld_factor_at_300_K": 1.0, "coefficient_at_300_K_cm³_per_s": 8.4e-10, "cross_section_cm²": {"150 K": 7.1e-19, "450 K": 2.9e-16}, "its_activation_energy_near_300_K_eV": 0.13}}, "hole_capture": {"reaction": "Ge_Si–S_O(-1) + h⁺ → Ge_Si–S_O(0)", "centre": "attractive", "energy_released_eV": {"HSE06": 6.84, "DD-r²SCAN": 8.67, "HISS": 7.71, "r²SCAN": 5.83}, "barrier_on_the_curves_eV": {"HSE06": "over 2.5", "DD-r²SCAN": "over 2.5", "HISS": "over 2.5", "r²SCAN": "over 2.5"}, "Marcus's_barrier_eV": {"HSE06": 2.27, "DD-r²SCAN": "over 2.5", "HISS": "over 2.5", "r²SCAN": 1.56}, "emitted_light_eV": {"HSE06": 4.58, "DD-r²SCAN": 6.19, "HISS": 5.28, "r²SCAN": 3.64}, "its_width_at_0_K_eV": {"HSE06": 0.65, "DD-r²SCAN": 0.66, "HISS": 0.66, "r²SCAN": 0.64}, "doubts_on_the_cross_section": "In HSE06 the capture releases over three times its relaxation energy, where one vibration gives far too little, and other routes usually take over. An attractive centre often captures much faster through its hydrogen-like states.", "direct_multiphonon_cross_section_at_300_K_cm²": {"HSE06": "under 1e-24", "DD-r²SCAN": "under 1e-24", "HISS": "under 1e-24", "r²SCAN": "under 1e-24"}, "in_HSE06": {"coupling_eV_per_u½Å": 0.0061, "coupling_taken_at": "Ge_Si–S_O(-1)", "Sommerfeld_factor_at_300_K": 63.0}}, "agreement_between_methods": {"the_level_lies": {"in the gap's upper half": "HSE06, DD-r²SCAN, HISS and r²SCAN"}, "the_lower_barrier_on_the_curves_is": {"the electron's": "HSE06, DD-r²SCAN, HISS and r²SCAN"}, "the_electron's_capture_is": {"not inverted": "HSE06, DD-r²SCAN, HISS and r²SCAN"}, "the_hole's_capture_is": {"inverted": "HSE06, DD-r²SCAN, HISS and r²SCAN"}, "range_of_λ_among_the_hybrids_as_percent_of_its_mean": 10}, "atoms_in_HSE06": {"orbital_that_takes_the_carrier": "By Löwdin's projections at x = 0.4 and one k-point, which can make like atoms differ, it has 44% on Ge1 (mostly s), 24% on S1 (mostly p) and 10% on O1 (mostly p), and 3% on the half of the atoms that is furthest from the defect.", "bonds_and_near_distances_that_change_most_Å_from_0_to_-1": ["Ge1–S1 2.137 → 2.389", "O1–Ge1 1.725 → 1.846", "O3–Ge1 1.739 → 1.819", "O2–Ge1 1.736 → 1.806", "Si1–S1 2.078 → 2.035", "Si2–O1 1.619 → 1.589"], "columns": "atom | place at x = 0, in Å from the defect's middle | move to x = 1, in Å | moments at x = 0 and 1, in μB | Bader charges likewise", "nearest_atoms": ["Ge1 | 0.26 0.76 0.71 | 0.27 -0.12 -0.11 | 0.00 0.38 | 2.37 1.80", "S1 | -0.26 -0.76 -0.71 | -0.15 -0.21 -0.20 | 0.00 0.29 | -1.11 -1.19", "O1 | 1.90 0.94 1.22 | -0.03 0.41 0.43 | 0.00 0.14 | -1.49 -1.51", "O2 | -0.30 2.26 0.04 | 0.04 -0.10 -0.03 | 0.00 0.03 | -1.50 -1.53", "O3 | -0.66 0.33 2.12 | 0.04 -0.13 -0.19 | 0.00 0.01 | -1.50 -1.54", "Si1 | 1.42 -1.85 -1.25 | -0.06 -0.03 -0.03 | 0.00 0.03 | 3.25 3.22", "O4 | 0.67 -3.12 -1.87 | 0.29 -0.19 -0.04 | 0.00 0.01 | -1.68 -1.69", "Si2 | 2.78 0.36 2.44 | 0.01 0.10 0.14 | 0.00 0.02 | 3.34 3.33", "O5 | 2.85 1.44 3.63 | 0.22 -0.12 0.29 | 0.00 0.01 | -1.67 -1.68"]}, "curves_in_HSE06": {"columns": "x | Q in u½Å | the cell's energy in eV above its own minimum, of Ge_Si–S_O(0) | of Ge_Si–S_O(-1). Brackets mark a point that the curve leaves out, as one charge's electrons are changing their state there or before it, and a dash one that wasn't obtained.", "points": ["-0.95 | -5.50 | 2.605 | (3.980)", "-0.72 | -4.16 | 1.417 | (2.857)", "-0.49 | -2.85 | 0.626 | (2.107)", "-0.26 | -1.52 | 0.165 | (1.662)", "0.00 | 0.00 | 0.000 | (1.425)", "0.20 | 1.16 | 0.084 | (1.205)", "0.40 | 2.32 | 0.321 | 0.808", "0.60 | 3.48 | 0.703 | 0.396", "0.80 | 4.64 | 1.235 | 0.105", "1.00 | 5.80 | 1.924 | 0.000", "1.23 | 7.15 | 2.931 | 0.153", "1.46 | 8.47 | 4.116 | 0.601", "1.70 | 9.88 | 5.580 | 1.391", "1.97 | 11.41 | 7.375 | 2.584"]}, "host_crystal": {"primitive_cell_Å": ["4.9192 0.0000 0.0000", "-2.4596 4.2602 0.0000", "0.0000 0.0000 5.4160"], "supercell_matrix": [[-2, 1, 0], [-2, -3, 0], [2, 1, 2]], "nearest_image_Å": 13, "means_over_directions_in_r²SCAN": {"optical_permittivity": 2.4, "static_permittivity": 4.5, "mean_longitudinal_optical_phonon_meV": 124}, "masses_of_one_band_and_valley_in_HSE06": {"electron": {"density_of_states": 0.49, "harmonic_mean": 0.49}, "hole": {"density_of_states": 4.2, "harmonic_mean": 3.0}}}, "notes_on_the_results": {"notes_with_values_in_HSE06_unless_they_name_another_method": ["Ge_Si–S_O(-1) is never the lowest charge (a negative U), by at least 0.14 eV: 0 and -2 are equal at 6.72 eV from the valence band's edge.", "The search for starts, in HSE06 or r²SCAN, met a state well under its own lowest Ge_Si–S_O(-1), at this charge or another, in which the host had rearranged further or another defect had formed. That state wasn't taken as a start.", "In HISS the curves leave out one or more points at or between the minima, from where the energy or slope breaks from their trend, so barriers beyond that are less sure.", "A level that involves a strongly relaxed state can depend on the cell. "]}, "run_times": ["HSE06 relaxation and search for lower electronic states in our DFT code, 3 runs (144 atoms): 20 to 26 s each on one H100.", "HSE06 in our DFT code: both charges' relaxations, the points of both curves, and the searches for lower electronic states (144 atoms): 134 s on one H100.", "HSE06 relaxation of the perfect supercell, and band edges in the primitive cell, in our DFT code (144 atoms): 15 s on one H200.", "HSE06 electron–phonon couplings with the band edges in our DFT code (144 atoms): 74 s on one H100.", "DD-r²SCAN in our DFT code: both charges' relaxations, the points of both curves, and the searches for lower electronic states (144 atoms): 199 s on one H100.", "DD-r²SCAN relaxation of the perfect supercell, and band edges in the primitive cell, in our DFT code (144 atoms): 14 s on one H200.", "HISS in our DFT code: both charges' relaxations, the points of both curves, and the searches for lower electronic states (144 atoms): 226 s on one H100.", "HISS relaxation of the perfect supercell, and band edges in the primitive cell, in our DFT code (144 atoms): 24 s on one H200.", "r²SCAN in our DFT code: both charges' relaxations, the points of both curves, and the searches for lower electronic states (144 atoms): 594 s on 32 vCPUs (AMD EPYC 9755).", "r²SCAN relaxation of the perfect supercell, and band edges in the primitive cell, in our DFT code (144 atoms): 10 s on 32 vCPUs (AMD EPYC)."]}